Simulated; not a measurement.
{"formula": "Y3Ru2", "space_group": "I4/mmm", "property": "Mössbauer parameters", "of": {"nucleus": "99Ru"}, "method": {"name": "r²SCAN+rVV10", "program": "dft", "known_error": "In our tests its isomer shifts missed 11 measured ones by 0.06 mm/s on average, of a range of 1.9."}, "notes": ["The parameters are for atoms at rest. Velocities are for the γ ray of 89.4 keV. The coupling is eQVzz, for the excited level's tabulated quadrupole moment Q of +231 mb (Stone, IAEA, INDC(NDS)-0833, 2021).", "The isomer shift is against Ru metal, from the density at the nucleus by a straight line that is fitted to the measured shifts of 11 sites. Four of those are complex ions, which we calculated in salts of our own choice. We haven't compared this nucleus's calculated couplings with measured ones."], "structure": {"cell": {"a": 3.411, "c": 19.299}, "sites": [["Y", "2a", 0, 0, 0], ["Y", "4e", 0, 0, 0.1714], ["Ru", "4e", 0, 0, 0.4085]], "relaxed_in": "r²SCAN+rVV10", "starting_structure": "a guess, made by putting other elements into another crystal's structure, and relaxing or resizing it with learned potentials"}, "values": {"sites": {"Ru": {"isomer_shift_mm_per_s": -0.11, "quadrupole_coupling_mm_per_s": 0.2, "Vzz_1e21_V_per_m2": 2.61, "asymmetry": 0, "Vzz_axis": "along c"}}}, "ground_state": {"method": "r²SCAN+rVV10", "program": "dft", "energy_above_hull_meV_per_atom": 0, "magnetic_order": "none"}, "notes_on_the_results": {"notes": ["By Löwdin's projections, Ru's d orbitals hold 7.54 electrons, and dxy + dx²−y² − (dxz + dyz)/2 − dz² is −0.07, with z along the axis of Vzz. These counts move charge from anions to cations, so they compare only between sites with like neighbours, and to about 0.03 electron. A positive imbalance makes Vzz more positive, but uneven p orbitals, which aren't counted, often outweigh it."]}, "run_times": {"this_property": ["r²SCAN+rVV10 single point with electric field gradients (5 atoms, 3,456 k-points): 10 s on 16 vCPUs (AMD EPYC).", "r²SCAN+rVV10 single point with electric field gradients (5 atoms, 2,048 k-points): 24 s on 4 vCPUs (AMD EPYC).", "r²SCAN+rVV10 single point (5 atoms, 800 k-points): 12 s on 4 vCPUs (AMD EPYC).", "Together these used 5.1 vCPU-minutes."]}}